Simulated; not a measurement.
{"title": "Co-reactant's ligand exchange, on β-Si₃N₄(0001) with 6.0 NH₂ and 6.0 NH per nm²: first ZrCl₄ binds at N–H and loses Cl as HCl; then NH₃ replaces the grafted group's Cl with NH₂, releasing HCl; and in this step NH₃ replaces the grafted group's Cl with NH₂, releasing HCl", "sort": "co-reactant's ligand exchange", "process": "Steps of this sort occur in a co-reactant's half-cycle of atomic layer deposition. These molecules and this surface are one of many combinations that were calculated for comparison, and need not be a working process.", "equation": "N–ZrCl₂(NH₂)* + NH₃ → N–ZrCl(NH₂)₂* + HCl", "notation": "A star marks what is bound to the surface. The atoms before a grafted atom count the surface's hydrogens that its ligands have taken, and it may be bonded to more.", "surface": "β-Si₃N₄(0001) with 6.0 NH₂ and 6.0 NH per nm², carrying the product of N–H* + ZrCl₄ → N–ZrCl₃* + HCl, and then of N–ZrCl₃* + NH₃ → N–ZrCl₂(NH₂)* + HCl. Its Zr atom is bonded to one N and three NH₂ of the face's own", "molecules": ["ZrCl₄, zirconium tetrachloride", "NH₃, ammonia", "HCl, hydrogen chloride"], "series": [{"series": "on β-Si₃N₄(0001) with 6.0 NH₂ and 6.0 NH per nm²: first MCl₄ binds at N–H and loses Cl as HCl; then NH₃ replaces the grafted group's Cl with NH₂, releasing HCl; and in this step NH₃ replaces the grafted group's Cl with NH₂, releasing HCl", "what_changes": "the central atom M", "here": "Zr"}, {"series": "on β-Si₃N₄(0001) with 6.0 NH₂ and 6.0 NH per nm²: first ZrL₄ binds at N–H and loses L as HL; then NH₃ replaces the grafted group's L with NH₂, releasing HL; and in this step NH₃ replaces the grafted group's L with NH₂, releasing HL", "what_changes": "the ligand L", "here": "Cl"}, {"series": "on β-Si₃N₄(0001) with 6.0 NH₂ and 6.0 NH per nm²: NH₃ replaces one Cl of grafted ZrCl₄ after another", "what_changes": "the number of ligands already replaced", "here": 1}], "method": {"slab": "The slab was cut from the bulk crystal, with five atomic planes. Its lowest layers are held at the bulk's places, and their cut bonds are capped with H. Its top was annealed with the learned potential PET-MAD-S 1.6, and r²SCAN+rVV10 then chose among several forms. The cell has r²SCAN+rVV10's own lattice constants. The crystal's own narrow channels run straight through the slab, to its held back. For this record DFT relaxed all but the 60 held atoms of the slab's 164 (ZrSi₄₅N₇₀H₄₆Cl₂), in a periodic cell of 13.16 by 13.16 Å at 120° (1.50 nm²) that is 25 Å high. Any DFT that went into making the slab beforehand, as for its lattice constants, was done in our DFT code, another plane-wave PAW code.", "dft": "Plane-wave PAW DFT in VASP 6.6.1, with a cutoff of 500 eV, the Γ point alone, Gaussian smearing of 0.01 eV and a dipole correction. Each gas is one molecule in a box, at the same cutoff. The PAW datasets are VASP's Cl_h, H_GW, N_GW_new, Si and Zr_sv_GW, whose projectors are applied in real space on slabs. Structures were converged on r²SCAN+rVV10's own forces, to 0.03 eV/Å unless a doubt says otherwise, by our optimiser, in which a learned potential only chooses the next point. Each energy is then a single point from a fresh start, with its total moment held at a whole number. Where a closed shell on a slab had orbitals that polarise easily, or a narrow gap, a start with opposed moments was tried too, and a triplet if that won, if the gap was narrow or, in r²SCAN+rVV10, if one atom had filled and empty levels close together. A molecule with a small gap was tried at other total moments. Other methods began from r²SCAN+rVV10's moments, and on a slab kept an open shell's total. The lowest state is given, and that search can miss a lower one. The values in HSE06-D3(BJ), rev-vdW-DF2 and RPBE are such single points on r²SCAN+rVV10's structures, and not those methods' own minima or saddles. RPBE has no dispersion term, so can put a state that dispersion binds, as it does a large adsorbed molecule, far too high. Short launches in RPBE start each run, seed its spins, and print the charges of r²SCAN+rVV10's orbitals, which they then hold still. Their energies and forces, of which VASP can warn, aren't used.", "search": "Paths were searched with the potential PET-MAD (PET-MAD-S 1.6, learned from r²SCAN without spin), with D3(BJ) added. From 8 choices of reacting atoms it relaxed 271 poses with the bonds half made, tried to climb from 33 of them to saddles, and drove the bonds from 20 other starts, and found 28 paths, repeats included. The choices were of these sorts: at the grafted Zr, with the molecule's hydrogen going straight to the Cl; at the grafted Zr, with the proton brought to an NH₂ bonded to one Zr; at the grafted Zr, with the proton brought to an NH bonded to two Si. A second learned potential made 153 further searches for saddles and relaxed 200 poses of the adsorbed gas. 5 of the lowest paths were then tried in DFT. The record gives one that runs downhill from the gas if there is one, and otherwise the lowest, preferring those without side reactions. Each saddle has a negative curvature in DFT, and was followed down on both sides. A lower path, or another reaction altogether, may exist. Any barrier between the gas and the path's start wasn't searched for in DFT.", "zero_point_terms": "They are harmonic, from the vibrations of 9 atoms at and around the reacting bonds, with all the others held. Each is for r²SCAN+rVV10's own states, and needn't suit a method whose value is between others. DFT's are from central differences of 0.03 Å, which soften the turning of an X–H, so that a free H₂'s or HF's reads up to about 200i cm⁻¹. "}, "known_errors": ["This sort of step missed our check against measurements. Against 4 measured apparent activation energies, of silanes with silica's OH and of water with Al–CH₃, with zero-point terms added, r²SCAN+rVV10 was off by 0.27 eV on average (31% of their mean size), and too low in 2. On the same structures the error was 0.26 eV (30%) in HSE06-D3(BJ), 0.28 eV (33%) in rev-vdW-DF2, 0.48 eV (56%) in RPBE. Of 5 differences over 0.3 eV between those cases, r²SCAN+rVV10 had the right sign in 3, and was off by 0.45 eV (55%) on average. One reference was measured in supercritical CO₂, and one is our slope through two measured rates. No barrier of a metal precursor, or on a nitride, was checked. As a rough test of energies, one molecule's ligand exchanges in r²SCAN+rVV10 released this share of a whole cycle's measured heat, which includes the film's condensation: 72% for Al₂O₃. These checks, and any counts of repeated searches, are from calculations in our DFT code, another code. On our DFT code's structures for 81 cases, VASP's barriers and energies differed from that code's by a mean 0.016 eV in r²SCAN+rVV10 (1.4% of their mean size), by 0.009 eV or less in HSE06-D3(BJ) and RPBE (under 1%), and by 0.031 eV in rev-vdW-DF2 (3%). In the 38 quickest of 64 cases that were repeated whole, r²SCAN+rVV10's values differed by a median 0.013 eV (1%). But three of those searches ended with another path or site, and had values up to fourfold, or 1.5 eV, apart.", "In 97 random steps of this kind, searched with one potential, a second search with twice the tries found a path more than 0.1 eV lower, or one with no barrier, in 16, where barriers averaged 0.9 eV. Three slower ones hadn't ended, and neither search can find a mechanism that wasn't among its routes.", "In our DFT code, a finer k-mesh moved barriers and reaction energies by under 0.01 eV on average (under 1%), and by 0.17 eV at most.", "Energies are electronic ones, extrapolated to no smearing, with no zero-point, thermal or entropy terms and no spin–orbit coupling. They hold for this slab and coverage, and the slab's size wasn't varied for this case."], "reacting_bonds": {"site_and_mechanism": "at the grafted Zr, with the proton brought to an NH₂ bonded to one Zr (as the search began, since a pair that it drew together doesn't meet on the path)", "bonds_to_form": ["Zr159–N165"], "bonds_to_break": ["N165–H166", "Zr159–Cl161"], "pairs_that_the_search_drew_together": ["H166–Cl161", "H166–N162"]}, "outcome": "Two saddles were found on the path. The path's largest rise is from the adsorbed complex to the products apart.", "values": [{"quantity": "barrier", "definition": "The energy of saddle 1 less that of the adsorbed complex. It's the path's largest rise from a minimum to a later saddle. The path itself starts 0.27 eV above the latter, and no barrier between those two was calculated.", "eV": null}, {"quantity": "saddle's energy from the gas", "definition": "The energy of saddle 1 less that of the reactants apart. It's negative where the saddle lies below the gas's level.", "eV": null}, {"quantity": "reverse barrier", "definition": "The energy of saddle 1 less that of the path's end. It's the largest such rise on the way back from the path's end.", "eV": null}, {"quantity": "largest rise", "definition": "Each method's own largest rise from one state to a later one, between the reactants and the products, among the states that it calculated. In r²SCAN+rVV10 it's from the adsorbed complex to the products apart.", "eV": null}, {"quantity": "adsorption energy", "definition": "The energy of the adsorbed complex less that of the reactants apart. It's negative where the gas binds, before it reacts. Only places near the reacting sites were searched.", "eV": {"r²SCAN+rVV10": -0.51, "HSE06-D3(BJ)": -0.49, "rev-vdW-DF2": -0.47, "RPBE": -0.24}, "agreement": "The slab's 3 methods with dispersion agree on the sign, and span 0.04 eV, or 8% of r²SCAN+rVV10's value. RPBE, without dispersion, has the same sign as r²SCAN+rVV10.", "zero_point_term_to_add_eV": {"r²SCAN+rVV10": 0.06}}, {"quantity": "reaction energy", "definition": "The energy of the products apart less that of the reactants apart. It's negative where the step releases energy. The surface after was relaxed from this path's end, and may not be in its lowest form.", "eV": {"r²SCAN+rVV10": 1.35, "HSE06-D3(BJ)": 1.38, "rev-vdW-DF2": 1.29, "RPBE": 1.27}, "agreement": "The slab's 3 methods with dispersion agree on the sign, and span 0.09 eV, or 7% of r²SCAN+rVV10's value. RPBE, without dispersion, has the same sign as r²SCAN+rVV10.", "zero_point_term_to_add_eV": {"r²SCAN+rVV10": -0.1}}, {"quantity": "reaction energy before anything leaves", "definition": "The energy of the path's end less that of the reactants apart. At the path's end the acid is a salt, with its proton on N162, 2.3 Å from the halide.", "eV": {"r²SCAN+rVV10": -0.42, "HSE06-D3(BJ)": -0.42, "rev-vdW-DF2": -0.39, "RPBE": -0.05}, "agreement": "The slab's 3 methods with dispersion agree on the sign, and span 0.03 eV, or 7% of r²SCAN+rVV10's value. RPBE, without dispersion, has the same sign as r²SCAN+rVV10.", "zero_point_term_to_add_eV": {"r²SCAN+rVV10": 0.11}}, {"quantity": "desorption energy of what leaves", "definition": "The energy of the products apart less that of the path's end. It includes the surface's relaxation afterwards, and no barrier to it was searched for. At the path's end the acid is a salt, with its proton on N162, 2.3 Å from the halide.", "eV": {"HSE06-D3(BJ)": 1.8, "rev-vdW-DF2": 1.69, "RPBE": 1.32}, "zero_point_term_to_add_eV": {"r²SCAN+rVV10": -0.2}}], "notes": ["Where two minima follow each other on the path, the saddle between them wasn't located. They can differ in conformation or in bonding.", "A separate search over sites and conformers found no product of this equation alone that lies more than 0.05 eV below this path's.", "No rate is given, since the barrier or the vibrations that were calculated don't support one.", "HSE06-D3(BJ)'s exact exchange is on VASP's coarser grid (PRECFOCK = Fast). "], "states": {"about": "All of these are r²SCAN+rVV10's, unless a key names another method. An atom's number is its place in the cell, and a bonded neighbour is any atom within about 1.3 times the sum of the covalent radii, which at a saddle can be a mere contact. Energies count from the surface before the step, with any arriving gas far away. An imaginary wavenumber is from DFT's curvature along a direction that the optimiser's model gave, so its size is roughly a lower limit. Stiff vibrations are the harmonic ones above 1300 cm⁻¹, of the atoms around the reacting bonds alone. A slab's gap and edges are those of the whole thin slab at its k-points, surface states and underside included, so they aren't the material's own. Where a molecule has no bound empty level, its LUMO is a state of its box. The dipole is the whole cell's, and is positive where its positive end is on top. Bader's charges are from VASP's smooth valence density, in basins that critic2 found, and in tests lay up to 0.23 e from those of our DFT code (about 6% of Si's, and 10% of H's). ", "in_order": [{"state": "the surface before the step", "is": "a minimum", "lengths_Å": {"Zr159–Cl161": 2.52}, "stiff_vibrations_per_cm": [1544, 3435, 3520], "bonded_neighbours_Å": {"Zr159": "N97 2.12, N162 2.13, N143 2.33, N133 2.55, N151 2.57, Cl161 2.52, Cl160 2.57, Si86 2.94", "Cl161": "Zr159 2.52", "N162": "H163 1.02, H164 1.02, Zr159 2.13"}, "bader_charges_e": {"Zr159": 2.48, "Cl161": -0.72, "N162": -1.39}, "gap_eV": {"r²SCAN+rVV10": 3.49, "HSE06-D3(BJ)": 4.45}, "band_edges_from_the_vacuum_eV": {"r²SCAN+rVV10": {"highest_filled": -5.6, "lowest_empty": -2.11}, "HSE06-D3(BJ)": {"highest_filled": -6.2, "lowest_empty": -1.74}}, "dipole_e_Å": -0.38}, {"state": "the arriving gas", "is": "a molecule of NH₃", "lengths_Å": {"N165–H166": 1.01}, "stiff_vibrations_per_cm": [1663, 1665, 3449, 3570, 3574], "bonded_neighbours_Å": {"N165": "H167 1.01, H166 1.01, H168 1.01", "H166": "N165 1.01"}, "bader_charges_e": {"N165": -1.23, "H166": 0.41}, "homo_lumo_gap_eV": {"r²SCAN+rVV10": 6.21, "HSE06-D3(BJ)": 6.75}}, {"state": "the adsorbed complex", "is": "a minimum off the path, the lowest that was found with the gas whole, which may lie at another site", "energy_eV": -0.51, "lengths_Å": {"N165–H166": 1.02, "N165–H144": 2.16, "H168–N162": 2.21}, "stiff_vibrations_per_cm": [1533, 1648, 1674, 3319, 3409, 3480, 3515, 3541], "bonded_neighbours_Å": {"H144": "N143 1.02", "N162": "H164 1.02, H163 1.02, Zr159 2.07", "N165": "H167 1.02, H166 1.02, H168 1.03", "H166": "N165 1.02", "H168": "N165 1.03"}, "bader_charges_e": {"H144": 0.47, "N162": -1.43, "N165": -1.29, "H166": 0.42, "H168": 0.47, "sum over the atoms from the gas": 0.0}, "gap_eV": {"r²SCAN+rVV10": 3.48, "HSE06-D3(BJ)": 4.48}, "dipole_e_Å": -0.26}, {"state": "the path's start", "is": "a minimum", "energy_eV": -0.23, "lengths_Å": {"Zr159–N165": 2.48, "N165–H166": 1.01, "Zr159–Cl161": 2.57, "H166–Cl161": 3.8, "H166–N162": 2.76}, "other_bonds_since_the_reactants": "N151–Zr159 parted"}, {"state": "saddle 1", "is": "a saddle", "lengths_Å": {"Zr159–N165": 2.33, "N165–H166": 1.33, "Zr159–Cl161": 2.49, "H166–Cl161": 4.01, "H166–N162": 1.25}, "angles_deg": {"H166–N165–Zr159": 75, "Cl161–Zr159–N165": 80}, "imaginary_wavenumber_per_cm": 1151, "stiff_vibrations_per_cm": [1422, 1562, 1664, 1701, 3449, 3468, 3539, 3557], "bonded_neighbours_Å": {"Zr159": "N97 2.20, N162 2.28, N143 2.29, N165 2.33, N133 2.40, Cl161 2.49, Cl160 2.51", "Cl161": "Zr159 2.49", "N162": "H164 1.01, H163 1.02, H166 1.25, Zr159 2.28", "N165": "H167 1.01, H168 1.01, H166 1.33, Zr159 2.33", "H166": "N162 1.25, N165 1.33"}, "bader_charges_e": {"Zr159": 2.47, "Cl161": -0.71, "N162": -1.44, "N165": -1.38, "H166": 0.52}, "gap_eV": {"r²SCAN+rVV10": 3.31, "HSE06-D3(BJ)": 4.3}, "dipole_e_Å": -0.17, "other_bonds_since_the_reactants": "N151–Zr159 parted"}, {"state": "intermediate 1", "is": "a minimum", "energy_eV": 0.04, "lengths_Å": {"Zr159–N165": 2.12, "N165–H166": 2.39, "Zr159–Cl161": 2.49, "H166–Cl161": 4.86, "H166–N162": 1.01}, "other_bonds_since_the_reactants": "N151–Zr159 parted"}, {"state": "intermediate 2", "is": "a minimum", "energy_eV": -0.27, "lengths_Å": {"Zr159–N165": 2.07, "N165–H166": 4.48, "Zr159–Cl161": 2.63, "H166–Cl161": 2.47, "H166–N162": 1.02}, "other_bonds_since_the_reactants": "N151–Zr159 parted"}, {"state": "saddle 2", "is": "a saddle", "energy_eV": -0.03, "lengths_Å": {"Zr159–N165": 2.05, "N165–H166": 3.92, "Zr159–Cl161": 3.37, "H166–Cl161": 2.22, "H166–N162": 1.03}, "angles_deg": {"H166–N165–Zr159": 42, "Cl161–Zr159–N165": 68}, "stiff_vibrations_per_cm": [1499, 1618, 1638, 3201, 3429, 3432, 3544, 3576], "bonded_neighbours_Å": {"Zr159": "N165 2.05, N97 2.18, N143 2.23, N162 2.37, N133 2.38, Cl160 2.52", "Cl161": "none", "N162": "H164 1.01, H163 1.02, H166 1.03, Zr159 2.37", "N165": "H168 1.01, H167 1.02, Zr159 2.05", "H166": "N162 1.03"}, "bader_charges_e": {"Zr159": 2.48, "Cl161": -0.8, "N162": -1.34, "N165": -1.42, "H166": 0.49}, "gap_eV": {"r²SCAN+rVV10": 3.49, "HSE06-D3(BJ)": 4.46}, "dipole_e_Å": -0.64, "other_bonds_since_the_reactants": "N151–Zr159 parted"}, {"state": "the path's end", "is": "a minimum", "energy_eV": -0.42, "lengths_Å": {"Zr159–N165": 2.06, "N165–H166": 3.15, "Zr159–Cl161": 4.32, "H166–Cl161": 2.32, "H166–N162": 1.04}, "stiff_vibrations_per_cm": [1535, 1634, 1649, 3152, 3422, 3426, 3517, 3533], "bonded_neighbours_Å": {"Zr159": "N165 2.06, N97 2.14, N143 2.26, N162 2.37, N133 2.39, Cl160 2.55, Si86 2.90", "Cl161": "none", "N162": "H164 1.02, H163 1.02, H166 1.04, Zr159 2.37", "N165": "H168 1.02, H167 1.02, Zr159 2.06", "H166": "N162 1.04"}, "bader_charges_e": {"Zr159": 2.49, "Cl161": -0.79, "N162": -1.35, "N165": -1.4, "H166": 0.5}, "gap_eV": {"r²SCAN+rVV10": 3.2, "HSE06-D3(BJ)": 4.21}, "dipole_e_Å": -0.5}, {"state": "the surface after the step", "is": "a minimum", "lengths_Å": {"Zr159–N165": 2.09}, "stiff_vibrations_per_cm": [1531, 1546, 3418, 3484, 3499, 3581], "bonded_neighbours_Å": {"Zr159": "N165 2.09, N162 2.16, N97 2.16, N143 2.35, N133 2.58, N151 2.61, Cl160 2.59", "N162": "H164 1.02, H163 1.02, Zr159 2.16", "N165": "H167 1.01, H168 1.01, Zr159 2.09"}, "bader_charges_e": {"Zr159": 2.49, "N162": -1.39, "N165": -1.42}, "gap_eV": {"r²SCAN+rVV10": 3.96, "HSE06-D3(BJ)": 4.55}, "band_edges_from_the_vacuum_eV": {"r²SCAN+rVV10": {"highest_filled": -5.23, "lowest_empty": -1.27}, "HSE06-D3(BJ)": {"highest_filled": -5.84, "lowest_empty": -1.29}}, "dipole_e_Å": -0.08}, {"state": "the leaving gas", "is": "a molecule of HCl", "lengths_Å": {"H166–Cl161": 1.28}, "stiff_vibrations_per_cm": [2973], "bonded_neighbours_Å": {"Cl161": "H166 1.28", "H166": "Cl161 1.28"}, "bader_charges_e": {"Cl161": -0.3, "H166": 0.3}, "homo_lumo_gap_eV": {"r²SCAN+rVV10": 7.79, "HSE06-D3(BJ)": 8.31}}]}, "structures": {"about": "Positions in Å of the reacting groups and the atoms that hold them, with the vacuum along +z. The slab is periodic in its plane, so two bonded atoms may be printed a cell apart. The minima and saddles are r²SCAN+rVV10's.", "the path's start": "Zr159 -0.45 9.65 15.21; Cl161 -0.05 7.41 16.42; N162 -1.77 11.26 15.05; H163 -2.10 11.62 14.16; H164 -2.34 11.65 15.79; N165 -1.79 9.66 17.29; H166 -2.77 9.93 17.26; H167 -1.70 8.75 17.73; H168 -1.28 10.33 17.86", "saddle 1": "Zr159 -0.43 9.58 15.24; Cl161 -0.10 7.37 16.36; N162 -1.92 11.29 15.10; H163 -2.37 11.34 14.19; H164 -1.45 12.18 15.26; N165 -1.94 9.78 17.00; H166 -2.32 10.70 16.12; H167 -2.45 8.96 17.30; H168 -1.51 10.18 17.82", "saddle 2": "Zr159 -0.43 9.50 15.17; Cl161 -2.91 8.70 17.30; N162 -1.95 11.21 15.77; H163 -2.55 11.62 15.06; H164 -1.44 11.95 16.24; N165 -0.19 7.62 15.96; H166 -2.54 10.72 16.47; H167 -0.86 7.38 16.69; H168 0.69 7.15 16.12", "the path's end": "Zr159 -0.40 9.80 15.07; Cl161 -4.01 8.16 16.76; N162 -2.11 10.84 16.34; H163 -2.71 11.51 15.86; H164 -1.69 11.31 17.14; N165 -0.49 7.98 16.03; H166 -2.73 10.09 16.70; H167 -1.38 7.57 16.30; H168 0.19 7.76 16.74"}, "run_times": ["search for the lowest product with the learned potential PET-MAD and D3(BJ), 3 runs (164 to 168 atoms): 545 to 813 s each on 16 vCPUs (AMD EPYC).", "first guesses at the step's saddles with the learned potential PET-MAD and D3(BJ), 3 runs (164 to 168 atoms): 693 to 968 s each on 16 vCPUs (AMD EPYC).", "relaxations with a learned potential, and not DFT, 4 runs (162 to 168 atoms): 18 to 47 s each on one shared H100.", "checks of the proposed structures with the learned potential PET-MAD and D3(BJ), 4 runs (164 to 168 atoms): 43 to 435 s each on 8 vCPUs (AMD EPYC, Intel Xeon).", "r²SCAN+rVV10 relaxation in VASP, with the learned potential PET-MAD choosing the steps, 18 runs (159 to 168 atoms): 399 to 1,044 s each on 32 vCPUs (AMD EPYC, Intel Xeon).", "r²SCAN+rVV10 single point in VASP, after a rough start in RPBE, 24 runs (159 to 168 atoms): 250 to 1,222 s each on 32 vCPUs (AMD EPYC, Intel Xeon).", "r²SCAN+rVV10 relaxation of a molecule in VASP, with the learned potential PET-MAD choosing the steps, 3 runs (2 to 5 atoms): 101 to 318 s each on 8 vCPUs (AMD EPYC, Intel Xeon).", "r²SCAN+rVV10 single point of a molecule in VASP, after a rough start in RPBE, 3 runs (2 to 5 atoms): 120 to 165 s each on 8 vCPUs (AMD EPYC).", "search for the step's paths with the learned potential PET-MAD and D3(BJ) (168 atoms): 11,246 s on 16 vCPUs (AMD EPYC).", "searches for saddles and their ends with a learned potential, and not DFT, 3 runs (168 atoms): 18 to 443 s each on one shared H100.", "turning groups about their bonds, with no energies: 3 s on 4 vCPUs (AMD EPYC).", "r²SCAN+rVV10 search for saddles and their ends in VASP, with the learned potential PET-MAD choosing the steps (168 atoms): 14,222 s on 32 vCPUs (Intel Xeon).", "rev-vdW-DF2 single point of a molecule in VASP, after a rough start in RPBE, 2 runs (2 to 4 atoms): 33 to 51 s each on 8 vCPUs (AMD EPYC, Intel Xeon).", "RPBE single point of a molecule in VASP, after a rough start in RPBE, 2 runs (2 to 4 atoms): 15 to 24 s each on 8 vCPUs (AMD EPYC, Intel Xeon).", "HSE06-D3(BJ) single point of a molecule in VASP, after a rough start in RPBE, 2 runs (2 to 4 atoms): 26 to 34 s each on 8 vCPUs (AMD EPYC, Intel Xeon).", "rev-vdW-DF2 single point in VASP, after a rough start in RPBE, 6 runs (164 to 168 atoms): 262 to 728 s each on 16 vCPUs (AMD EPYC, Intel Xeon).", "RPBE single point in VASP, after a rough start in RPBE, 6 runs (164 to 168 atoms): 211 to 688 s each on 16 vCPUs (AMD EPYC, Intel Xeon).", "HSE06-D3(BJ) single point in VASP, after a rough start in RPBE, 6 runs (164 to 168 atoms): 631 to 850 s each on 32 vCPUs (AMD EPYC, Intel Xeon).", "r²SCAN+rVV10 force constants by finite differences in VASP, 6 runs (164 to 168 atoms): 2,535 to 11,993 s each on 32 vCPUs (AMD EPYC, Intel Xeon).", "r²SCAN+rVV10 force constants by finite differences in VASP, 2 runs (2 to 4 atoms): 402 to 578 s each on 8 vCPUs (AMD EPYC, Intel Xeon)."]}